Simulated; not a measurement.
{"series": "CH3NC(CH3)NC* → CH2NC(CH3)NC* + H*, on the clean faces of conductors", "what_changes": "the face", "about": "These values are gathered from the members' own records, and the series may have further members that aren't given here. A pair of members is compared in the methods that have both. The methods disagree on it if two put it in opposite orders, each by more than any stated margin, and it's otherwise too close to tell if one is within that margin. Signs are counted likewise. A percentage is null where the mean size is within the margin. Agreement between methods doesn't show that they're right.", "quantities": [{"quantity": "the reaction's energy, in eV", "methods_and_checks": ["Plane-wave PAW DFT. rev-vdW-DF2 made the structures and vibrations, from starts that learned potentials proposed, and r²SCAN+rVV10, optB88-vdW and RPBE are single points on those structures. optB88-vdW is close kin to rev-vdW-DF2, so their agreement shows little, and RPBE has no dispersion, so it binds large fragments too weakly. A star marks what is adsorbed. Each fragment is alone in its cell on a clean face, where a film that grows is crowded and rough. Energies are electronic, with no zero-point energy unless they say so. Against 9 binding energies of H, O and small molecules on Ru, Rh and Ir, derived from measurements, the mean absolute error was 0.33 eV (29% of the mean size) in rev-vdW-DF2, 0.49 (43%) in r²SCAN+rVV10, 0.33 (29%) in optB88-vdW and 0.29 (25%) in RPBE. In rev-vdW-DF2, all of them were too strong. RPBE's error is mostly that of NH₃ and two alkanes, which it binds too weakly or not at all. In rev-vdW-DF2, 7 differences between them of over 0.2 eV (0.61 on average) were 25% off, and 100% had the right sign. So rev-vdW-DF2 missed our pass mark (0.2 eV and 25%, with differences under 50% off and 85% right in sign). Trends between faces are barely tested. No measured case had a halogen, a precursor or a large ligand, or was on Mo or a compound."], "members": [{"member": "Co(0001)", "rev-vdW-DF2": 0.01, "r²SCAN+rVV10": -0.23, "optB88-vdW": 0.17, "RPBE": 0.43}, {"member": "CoSi(100)", "rev-vdW-DF2": 0.27, "r²SCAN+rVV10": 0.25, "optB88-vdW": 0.33, "RPBE": 0.33}, {"member": "Ir(111)", "rev-vdW-DF2": -0.4, "r²SCAN+rVV10": -0.48, "optB88-vdW": -0.32, "RPBE": -0.22}, {"member": "Ni(111)", "rev-vdW-DF2": 0.06, "r²SCAN+rVV10": 0.16, "optB88-vdW": 0.13, "RPBE": 0.33}, {"member": "Rh(111)", "rev-vdW-DF2": -0.2, "r²SCAN+rVV10": -0.28, "optB88-vdW": -0.09, "RPBE": -0.02}, {"member": "Ru(0001)", "rev-vdW-DF2": -0.36, "r²SCAN+rVV10": -0.37, "optB88-vdW": -0.26, "RPBE": -0.19}, {"member": "Ru(10-15)", "rev-vdW-DF2": -0.4, "r²SCAN+rVV10": -0.49, "optB88-vdW": -0.33, "RPBE": -0.14}], "agreement": {"margin": 0.05, "all methods but RPBE": {"on_each_member's_sign": {"agree": 6, "disagree": 1}, "on_each_pair's_order": {"agree": 16, "disagree": 0, "too_close_to_tell": 5}}, "all methods": {"on_each_member's_sign": {"agree": 5, "disagree": 1, "too_close_to_tell": 1}, "on_each_pair's_order": {"agree": 14, "disagree": 2, "too_close_to_tell": 5}}, "r²SCAN+rVV10 against rev-vdW-DF2": {"on_each_member's_sign": {"agree": 6, "disagree": 0, "too_close_to_tell": 1}, "on_each_pair's_order": {"agree": 16, "disagree": 0, "too_close_to_tell": 5}, "mean_difference": -0.06, "mean_absolute_difference_as_percent_of_the_mean_size": 36.5, "mean_absolute_difference_in_changes_between_members_as_percent_of_their_mean_size": 37.6}, "optB88-vdW against rev-vdW-DF2": {"on_each_member's_sign": {"agree": 6, "disagree": 0, "too_close_to_tell": 1}, "on_each_pair's_order": {"agree": 17, "disagree": 0, "too_close_to_tell": 4}, "mean_difference": 0.0929, "mean_absolute_difference_as_percent_of_the_mean_size": 38.2, "mean_absolute_difference_in_changes_between_members_as_percent_of_their_mean_size": 12.4}, "RPBE against rev-vdW-DF2": {"on_each_member's_sign": {"agree": 5, "disagree": 0, "too_close_to_tell": 2}, "on_each_pair's_order": {"agree": 15, "disagree": 1, "too_close_to_tell": 5}, "mean_difference": 0.22, "mean_absolute_difference_as_percent_of_the_mean_size": 90.6, "mean_absolute_difference_in_changes_between_members_as_percent_of_their_mean_size": 41.2}}}, {"quantity": "the barrier, as the rise from the reactants to the highest of them, the top and the products, in eV", "methods_and_checks": ["Plane-wave PAW DFT. rev-vdW-DF2 made the structures and vibrations, from starts that learned potentials proposed, and r²SCAN+rVV10, optB88-vdW and RPBE are single points on those structures. optB88-vdW is close kin to rev-vdW-DF2, so their agreement shows little, and RPBE has no dispersion, so it binds large fragments too weakly. A star marks what is adsorbed. Each fragment is alone in its cell on a clean face, where a film that grows is crowded and rough. Energies are electronic, with no zero-point energy unless they say so. Against 15 barriers of small molecules on Ru, Rh, Ir and NiAl, derived from measurements (three are those of functionals that match molecular beams, one of them RPBE), the mean absolute error was 0.41 eV (46% of the mean size) in rev-vdW-DF2, 0.50 (55%) in r²SCAN+rVV10, 0.35 (39%) in optB88-vdW and 0.16 (18%) in RPBE. On average rev-vdW-DF2 put the 7 from the gas 0.56 eV (77%) too low, the 5 splittings on the surface 0.29 eV (31%) too low and the 3 recombinations 0.28 eV (22%) too high. In rev-vdW-DF2, 29 differences between them of over 0.2 eV (0.87 on average) were 58% off, and 86% had the right sign. So rev-vdW-DF2 missed our pass mark (0.2 eV and 25%, with differences under 50% off and 85% right in sign). RPBE met it. Trends between faces are barely tested. No measured case had a halogen, a precursor or a large ligand, or was on Mo or a silicide."], "members": [{"member": "Co(0001)", "rev-vdW-DF2": 0.74, "r²SCAN+rVV10": 0.78, "optB88-vdW": 0.86, "RPBE": 0.99}, {"member": "CoSi(100)", "rev-vdW-DF2": 0.67, "r²SCAN+rVV10": 0.62, "optB88-vdW": 0.77, "RPBE": 0.77}, {"member": "Ir(111)", "rev-vdW-DF2": 0.5, "r²SCAN+rVV10": 0.45, "optB88-vdW": 0.62, "RPBE": 0.67}, {"member": "Ni(111)", "rev-vdW-DF2": 0.78, "r²SCAN+rVV10": 0.83, "optB88-vdW": 0.89, "RPBE": 1.03}, {"member": "Rh(111)", "rev-vdW-DF2": 0.53, "r²SCAN+rVV10": 0.49, "optB88-vdW": 0.66, "RPBE": 0.69}, {"member": "Ru(0001)", "rev-vdW-DF2": 0.4, "r²SCAN+rVV10": 0.43, "optB88-vdW": 0.5, "RPBE": 0.55}, {"member": "Ru(10-15)", "rev-vdW-DF2": 0.4, "r²SCAN+rVV10": 0.36, "optB88-vdW": 0.51, "RPBE": 0.71}], "agreement": {"margin": 0.05, "all methods but RPBE": {"on_each_member's_sign": {"agree": 7, "disagree": 0}, "on_each_pair's_order": {"agree": 17, "disagree": 0, "too_close_to_tell": 4}}, "all methods": {"on_each_member's_sign": {"agree": 7, "disagree": 0}, "on_each_pair's_order": {"agree": 15, "disagree": 1, "too_close_to_tell": 5}}, "r²SCAN+rVV10 against rev-vdW-DF2": {"on_each_member's_sign": {"agree": 7, "disagree": 0}, "on_each_pair's_order": {"agree": 17, "disagree": 0, "too_close_to_tell": 4}, "mean_difference": -0.00857, "mean_absolute_difference_as_percent_of_the_mean_size": 7.5, "mean_absolute_difference_in_changes_between_members_as_percent_of_their_mean_size": 27.6}, "optB88-vdW against rev-vdW-DF2": {"on_each_member's_sign": {"agree": 7, "disagree": 0}, "on_each_pair's_order": {"agree": 18, "disagree": 0, "too_close_to_tell": 3}, "mean_difference": 0.113, "mean_absolute_difference_as_percent_of_the_mean_size": 19.7, "mean_absolute_difference_in_changes_between_members_as_percent_of_their_mean_size": 7.0}, "RPBE against rev-vdW-DF2": {"on_each_member's_sign": {"agree": 7, "disagree": 0}, "on_each_pair's_order": {"agree": 16, "disagree": 0, "too_close_to_tell": 5}, "mean_difference": 0.199, "mean_absolute_difference_as_percent_of_the_mean_size": 34.6, "mean_absolute_difference_in_changes_between_members_as_percent_of_their_mean_size": 46.2}}}]}